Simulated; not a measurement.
{"series": "Ru adatoms on Cu(111), with a quarter monolayer of an adsorbate", "what_changes": "the adsorbate", "about": "These values are gathered from the members' own records, and the series may have further members that aren't given here. A pair of members is compared in the methods that have both. The methods disagree on it if two put it in opposite orders, each by more than any stated margin, and it's otherwise too close to tell if one is within that margin. Signs are counted likewise. A percentage is null where the mean size is within the margin. Agreement between methods doesn't show that they're right.", "quantities": [{"quantity": "barrier for hopping, in the easiest direction, in eV"}, {"quantity": "adsorption energy, in eV", "methods_and_checks": ["Plane-wave PAW in the DFT code. Sites and paths were searched on a learned potential that was corrected to each member's first method, and were converged in every semilocal one, while any hybrid's values are single points. An adsorption energy is from the clean slab and the free atom, and is negative where the atom binds. Against 26 measured adsorption energies of metal atoms, nearly all on metals, r²SCAN+rVV10's median error is 26% (0.53 eV; always guessing the measured median gives 15%), and it binds too strongly in 21. That misses our mark of 10%."], "members": [{"member": "none", "r²SCAN+rVV10": -3.453, "PBEsol": -3.868, "RPBE": -2.733}, {"member": "N", "note": "Its own record lists a doubt, and the adatom is only metastable on the surface. A rearranged structure has an adsorption energy of -7.16 eV in r²SCAN+rVV10.", "r²SCAN+rVV10": -6.946, "PBEsol": -7.917, "RPBE": -6.481}, {"member": "O", "note": "Its own record lists a doubt, and the adatom is only metastable on the surface.", "r²SCAN+rVV10": -5.045, "PBEsol": -6.038}, {"member": "S", "note": "Its own record lists a doubt.", "r²SCAN+rVV10": -5.09, "PBEsol": -6.214, "RPBE": -4.535}, {"member": "Cl", "note": "Its own record lists a doubt, and the adatom is only metastable on the surface. In r²SCAN+rVV10, PBEsol and RPBE its slab has a lower, reconstructed top layer, from which any adsorption energy counts.", "r²SCAN+rVV10": -4.279, "PBEsol": -5.07, "RPBE": -3.794}, {"member": "I", "note": "Its own record lists a doubt, and the adatom is only metastable on the surface. A rearranged structure has an adsorption energy of -4.42 eV in r²SCAN+rVV10.", "r²SCAN+rVV10": -4.211, "PBEsol": -5.161, "RPBE": -3.521}], "agreement": {"margin": 0.02, "all methods": {"on_each_member's_sign": {"agree": 6, "disagree": 0}, "on_each_pair's_order": {"agree": 14, "disagree": 1}}, "PBEsol against r²SCAN+rVV10": {"on_each_member's_sign": {"agree": 6, "disagree": 0}, "on_each_pair's_order": {"agree": 14, "disagree": 1}, "mean_difference": -0.874, "mean_absolute_difference_as_percent_of_the_mean_size": 18.1, "mean_absolute_difference_in_changes_between_members_as_percent_of_their_mean_size": 20.0}, "RPBE against r²SCAN+rVV10": {"on_each_member's_sign": {"agree": 5, "disagree": 0}, "on_each_pair's_order": {"agree": 10, "disagree": 0}, "mean_difference": 0.583, "mean_absolute_difference_as_percent_of_the_mean_size": 12.2, "mean_absolute_difference_in_changes_between_members_as_percent_of_their_mean_size": 9.1}}}]}